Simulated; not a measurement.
{"material": "MoSSe (Se–Mo–S from the bottom) on MoSSe (S–Mo–Se from the bottom), parallel, at −2% biaxial strain", "series": ["MoSSe (Se–Mo–S from the bottom) on MoSSe (S–Mo–Se from the bottom), parallel: the biaxial strain changes"], "method": "Plane-wave PAW DFT in VASP, with static nuclei and a dipole correction, for a free-standing stack. It's relaxed in r²SCAN+rVV10 at 380 eV and 12×12 k-points, and again in each of rev-vdW-DF2, optB86b-vdW and LDA, on that method's own lattice. The lattice is the lone layer's, with the stated strain (positive is tensile). HSE06-D3(BJ) gives single points on the r²SCAN+rVV10 structures, at 350 eV and 9×9 k-points. Levels are generalised Kohn–Sham ones, on the mesh and the lines of symmetry, or for HSE06 on its mesh and at the main method's edges and valleys. Spin–orbit coupling is left out unless it's named, and starts with spin were tried in r²SCAN+rVV10. Each layer's type of structure is assumed, and it may never have been made in that form. The whole upper layer is shifted along the cell's long diagonal, and at each shift only its mean place in the plane is held. Each stacking keeps its symmetry, which in the hollows is threefold. Barriers and stresses are read from a Fourier series through those energies and slopes. Real bilayers switch by moving their walls, so the barrier gives no coercive field. The FFT grids are set by hand, so that compared runs share them, and VASP warns wherever one is under its accurate size.", "definitions": "In the eclipsed stacking the facing anions lie over each other, and the hollow ones are a third and two thirds of the cell's long diagonal from it. A stacking's letters are its planes' sites from the bottom, with capitals for the anions and a space between layers. Two layers are parallel if the sites run the same way from the first plane of each to its second. The binding energy is against the layers alone on the same lattice, per area of one interface, and a spacing is between the facing planes of atoms. The potential's step is the electrostatic potential in the vacuum above less that below, and so is positive where the dipole points up. An electron's vacuum level is that much higher below than above. The polarisation is the dipole per area, which is ε₀ times the step. The moved electrons are those that cross the middle of a gap as the layers are put together.", "known_errors": ["Against measurements, r²SCAN+rVV10's mean absolute error, as a share of their mean, is 16% for the steps of BN's and four dichalcogenides' parallel stacks of 2 to 6 layers (chiefly Wang et al., arXiv:2108.07659, and Cao et al., arXiv:2407.20303; 14 values, mostly too low; 18% in changes between like cases, with 13 of 16 the right way; mark met); 2.8% for a BN bilayer's steps up to 1.7 GPa (arXiv:2609.30491; 5 values, mostly too high; 13% in changes between like cases, with 10 of 10 the right way; mark met); 6% for the splittings at K between the layers of WSe₂ (2 values; 36% in changes between like cases, with 1 of 1 the right way; mark met); 7% for bilayers' shear modes (10 values, mostly too low; 29% in changes between like cases, with 4 of 4 the right way; mark met); 6% for their breathing modes (7 values, mostly too low; 48% in changes between like cases, with 5 of 5 the right way; mark met); 51% for a shear wall's width in WS₂ (Weston et al., arXiv:1911.12664, who don't define it; 1 value, too high; mark missed); 0.3% for hexagonal layers' lattice constants, against their bulk crystals' (11 values, mostly too high; 2.2% in changes between like cases, with 53 of 53 the right way; mark met); 1.6% for the distances between layers' middles, against their bulk crystals' (13 values, mostly too high; 3.4% in changes between like cases, with 67 of 67 the right way; mark met). The marks are our own, and were set beforehand.", "Barriers and binding energies weren't checked against measurements. In an early sample of these bilayers, the bridge's energy differs from the RPA's by 6% (40 cases, and 30% at worst) in r²SCAN+rVV10, and by 77% (40 cases, mostly above, and 124% at worst) in HSE06-D3(BJ). Neither the RPA nor HSE06-D3(BJ) has its own spacings, on which that energy depends steeply.", "The LDA has no long-range dispersion. Its binding energies in an early sample of bilayers differ from r²SCAN+rVV10's by 34% (144 cases, mostly below, and 50% at worst).", "In an early sample, Quantum ESPRESSO differs from VASP by 7% (47 cases, mostly below, and at worst −9.9 against +1.9 mV) in the step, and 11% (56 cases, mostly below, and 18% at worst) in the bridge's energy. Each such percentage is the sum of the differences' sizes over the sum of the values'. A later case can differ by more than the sample's worst.", "A Janus layer's own step differs between the codes through Quantum ESPRESSO's potentials, which were made for PBE. In one MoSSe layer its step is 11% under VASP's with PseudoDojo's and 5% over with SG15's, while harder potentials move VASP's by under 2%.", "Band edges and gaps weren't checked against measurements. These methods' gaps, HSE06's included, are usually under a free layer's quasiparticle gap."], "layers_from_the_bottom": [{"layer": "MoSSe (S–Mo–Se from the bottom)", "structure": "trigonal prismatic (H)", "r²SCAN+rVV10": {"own_lattice_constant_A": 3.236, "strain_percent": -2.0, "size_of_its_own_step_V": 0.759}}, {"layer": "MoSSe (Se–Mo–S from the bottom)", "structure": "trigonal prismatic (H)", "r²SCAN+rVV10": {"own_lattice_constant_A": 3.236, "strain_percent": -2.0, "size_of_its_own_step_V": 0.759}}], "symmetry": "The two hollow stackings are each other's mirror images, with the same energy and opposite dipoles. So only the first is listed, and the bridge and the eclipsed stacking have no vertical dipole.", "lattice_constant_A": {"r²SCAN+rVV10": 3.171, "rev-vdW-DF2": 3.163, "optB86b-vdW": 3.161, "LDA": 3.118}, "binding_energy_in_the_lower_hollow_meV_per_A2": {"r²SCAN+rVV10": 21.64, "LDA": 11.96}, "stackings": {"first hollow": {"sites": "AbA BcB", "spacing_A": {"r²SCAN+rVV10": 3.346, "rev-vdW-DF2": 3.249, "optB86b-vdW": 3.263, "LDA": 3.152}, "potential's_step_mV": {"r²SCAN+rVV10": -28.8, "rev-vdW-DF2": -31.6, "optB86b-vdW": -29.6, "LDA": -39.3, "HSE06-D3(BJ)": -28.0}, "upward_force_left_on_the_upper_layer_eV_per_A_per_cell": {"HSE06-D3(BJ)": -0.152}, "electrons_moved_up_1e12_per_cm2": {"r²SCAN+rVV10": [0.83]}, "rise_of_the_mean_potential_at_the_atoms_between_the_layers_mV": {"r²SCAN+rVV10": -26.8, "rev-vdW-DF2": -28.4, "rev-vdW-DF2 with spin–orbit coupling": -28.4, "optB86b-vdW": -26.6, "LDA": -34.8, "HSE06": -26.2}, "shear_mode_of_rigid_layers_per_cm": {"r²SCAN+rVV10": 16.6, "optB86b-vdW": 17.7, "LDA": 19.9}, "breathing_mode_of_rigid_layers_per_cm": {"r²SCAN+rVV10": 30.6, "rev-vdW-DF2": 31.6, "optB86b-vdW": 31.1, "LDA": 31.0}, "gap_eV": {"r²SCAN+rVV10": 1.574, "rev-vdW-DF2": 1.342, "rev-vdW-DF2 with spin–orbit coupling": 1.249, "optB86b-vdW": 1.351, "LDA": 1.343, "HSE06": 1.96}, "valence_and_conduction_edges_against_the_vacuum_above_eV": {"r²SCAN+rVV10": [-6.196, -4.622], "rev-vdW-DF2": [-6.166, -4.824], "rev-vdW-DF2 with spin–orbit coupling": [-6.085, -4.835], "optB86b-vdW": [-6.118, -4.767], "LDA": [-6.178, -4.835], "HSE06": [-6.385, -4.425]}, "their_places": {"r²SCAN+rVV10": ["K, with 1% and 99% on the layers from the bottom", "0.56 of the way from Γ to K, with 55% and 45% on the layers from the bottom"], "rev-vdW-DF2 with spin–orbit coupling": ["K, with 1% and 99% on the layers from the bottom", "0.56 of the way from Γ to K, with 55% and 45% on the layers from the bottom"], "HSE06": ["K, with 1% and 99% on the layers from the bottom", "0.56 of the way from Γ to K, with 55% and 46% on the layers from the bottom"]}, "splitting_of_the_top_two_filled_levels_at_K_meV": {"r²SCAN+rVV10": 34.0, "rev-vdW-DF2": 38.0, "rev-vdW-DF2 with spin–orbit coupling": 39.0, "optB86b-vdW": 36.0, "LDA": 49.0, "HSE06": 34.0}}, "bridge": {"sites": "midway between the hollows", "energy_over_the_first_hollow_meV_per_cell": {"r²SCAN+rVV10": 11.98, "LDA": 15.38, "HSE06-D3(BJ)": 24.2}, "spacing_A": {"r²SCAN+rVV10": 3.441, "LDA": 3.288}, "upward_force_left_on_the_upper_layer_eV_per_A_per_cell": {"HSE06-D3(BJ)": -0.141}}, "eclipsed": {"sites": "AbA AbA", "energy_over_the_first_hollow_meV_per_cell": {"r²SCAN+rVV10": 59.67, "LDA": 58.45, "HSE06-D3(BJ)": 115.73}, "spacing_A": {"r²SCAN+rVV10": 3.874, "rev-vdW-DF2": 3.796, "optB86b-vdW": 3.804, "LDA": 3.826}, "upward_force_left_on_the_upper_layer_eV_per_A_per_cell": {"HSE06-D3(BJ)": -0.114}}}, "sliding_between_the_hollows": {"change_in_the_step_from_the_first_to_the_second_mV": {"r²SCAN+rVV10": 57.7, "rev-vdW-DF2": 63.1, "optB86b-vdW": 59.2, "LDA": 78.6, "HSE06-D3(BJ)": 56.0}, "half_the_change_in_polarisation_pC_per_m": {"r²SCAN+rVV10": 0.255, "rev-vdW-DF2": 0.279, "optB86b-vdW": 0.262, "LDA": 0.348, "HSE06-D3(BJ)": 0.248}, "methods_agree_on_that_change's_sign": "yes", "barrier_from_the_lower_hollow_meV_per_cell": {"r²SCAN+rVV10": 11.98, "LDA": 15.38}, "barrier_from_the_lower_hollow_meV_per_A2": {"r²SCAN+rVV10": 1.375, "LDA": 1.827}, "largest_shear_stress_out_of_the_lower_hollow_MPa": {"r²SCAN+rVV10": 378.0, "LDA": 518.0}}, "lone_wall_between_opposite_domains": {"model": "These are worked out from each method's sliding curve and the layer's stiffness, by the continuum Frenkel–Kontorova model of two flat sheets that share the strain, and not from a cell with a wall in it. A shear wall runs along the slip, and a tensile one across it. The width is the slip over its steepest gradient.", "layer's_C11_and_C12_N_per_m": {"r²SCAN+rVV10": [152.8, 35.0], "rev-vdW-DF2": [146.8, 31.5], "optB86b-vdW": [147.8, 31.8], "LDA": [157.3, 32.6]}, "shear_wall's_energy_eV_per_nm": {"r²SCAN+rVV10": 0.867, "optB86b-vdW": 0.906, "LDA": 1.023}, "shear_wall's_width_nm": {"r²SCAN+rVV10": 4.73, "optB86b-vdW": 4.45, "LDA": 4.15}, "tensile_wall's_energy_eV_per_nm": {"r²SCAN+rVV10": 1.396, "optB86b-vdW": 1.446, "LDA": 1.625}, "tensile_wall's_width_nm": {"r²SCAN+rVV10": 7.62, "optB86b-vdW": 7.1, "LDA": 6.6}}, "r²SCAN+rVV10_along_the_long_diagonal": {"shift_from_the_eclipsed_stacking_A": [0.0, 0.915, 1.831, 2.288, 2.746], "energy_meV_per_cell": [59.67, 36.43, 0.0, 6.76, 11.98], "spacing_A": [3.874, 3.644, 3.346, 3.399, 3.441], "potential's_step_mV": [0.0, -4.7, -28.8, -18.4, 0.0]}, "r²SCAN+rVV10_structure_in_the_first_hollow": {"cell_A": [[2.746, -1.5854, 0.0], [2.746, 1.5854, 0.0], [0.0, 0.0, 24.0]], "fractional_positions": {"S": "0.0000 0.0000 0.2942; 0.3333 0.3333 0.7058", "Mo": "0.3333 0.3333 0.3587; 0.6667 0.6667 0.6413", "Se": "0.0000 0.0000 0.4303; 0.3333 0.3333 0.5697"}}, "run_times": ["r²SCAN+rVV10 relaxation in VASP, 8 runs (3 to 6 atoms): 68 to 319 s each on 8 vCPUs (AMD EPYC).", "r²SCAN+rVV10 relaxation in VASP, 4 runs (6 atoms): 145 to 345 s each on 16 vCPUs (AMD EPYC, Intel Xeon).", "r²SCAN+rVV10 single point and bands in VASP (6 atoms): 108 s on 16 vCPUs (AMD EPYC).", "r²SCAN+rVV10 single points in VASP (6 atoms): 437 s on 8 vCPUs (AMD EPYC).", "rev-vdW-DF2 relaxation in VASP, 10 runs (3 to 6 atoms): 30 to 300 s each on 8 vCPUs (AMD EPYC, Intel Xeon).", "rev-vdW-DF2 single point and bands in VASP (6 atoms): 132 s on 8 vCPUs (AMD EPYC).", "rev-vdW-DF2 single point and bands with spin–orbit coupling in VASP (6 atoms): 243 s on 16 vCPUs (AMD EPYC).", "rev-vdW-DF2 single points in VASP (6 atoms): 171 s on 8 vCPUs (AMD EPYC).", "optB86b-vdW relaxation in VASP, 10 runs (3 to 6 atoms): 40 to 319 s each on 8 vCPUs (AMD EPYC, Intel Xeon).", "optB86b-vdW single point and bands in VASP (6 atoms): 107 s on 8 vCPUs (AMD EPYC).", "optB86b-vdW single points in VASP (6 atoms): 240 s on 8 vCPUs (AMD EPYC).", "LDA relaxation in VASP, 10 runs (3 to 6 atoms): 18 to 284 s each on 8 vCPUs (AMD EPYC, Intel Xeon).", "LDA single point and bands in VASP (6 atoms): 54 s on 8 vCPUs (Intel Xeon).", "LDA single points in VASP (6 atoms): 220 s on 8 vCPUs (AMD EPYC).", "HSE06-D3(BJ) single point in VASP, 3 runs (6 atoms): 505 to 1,103 s each on 32 vCPUs (AMD EPYC, Intel Xeon).", "r²SCAN+rVV10 single points with spin in VASP (6 atoms): 362 s on 8 vCPUs (AMD EPYC).", "r²SCAN+rVV10 single points of the layers, together and alone, in VASP (6 atoms): 268 s on 8 vCPUs (AMD EPYC)."]}